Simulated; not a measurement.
{"formula": "NaAc2TaS6", "space_group": "R-3", "property": "effective masses", "method": {"name": "r²SCAN+rVV10 without spin–orbit coupling or phonons, as the bare bands' conductivity masses, averaged over each edge's carriers at 300 K", "program": "The DFT code and BoltzTraP2 26.3.1", "known_error": "In our tests against HSE06 with spin–orbit coupling, r²SCAN's mean masses were 8% off for the electrons of 12 semiconductors and 13% off for the holes of nine, which were mostly too light."}, "notes": ["A carrier's mass is the harmonic mean over directions.", "The distance to the next band is the least at one k-point, among the states within 0.1 eV of the edge.", "Coordinates of k are in the reciprocal axes of the conventional cell.", "The remaining notes are on the crystal's structure and ground state.", "The gap in r²SCAN+rVV10 is typically 20 to 30% too narrow, by our tests."], "values": {"electron_mass_mₑ": 1.0, "electron_masses_by_direction_mₑ": {"in the ab plane": 1.1, "along c": 0.91}, "electron_density_of_states_mass_mₑ": 2.7, "effective_density_of_conduction_states_at_300_K_per_cm3": 1.1e+20, "conduction_bottom_at": "zone-boundary point k = (0, 0.5, 1)", "distance_to_the_next_conduction_band_eV": 0.21, "hole_mass_mₑ": 0.55, "hole_masses_by_direction_mₑ": {"in the ab plane": 0.81, "along c": 0.33}, "hole_density_of_states_mass_mₑ": 0.55, "effective_density_of_valence_states_at_300_K_per_cm3": 1e+19, "valence_top_at": "Γ", "distance_to_the_next_valence_band_eV": 0.5}, "structure": {"cell": {"a": 7.179, "c": 15.971}, "sites": [["Na", "3a", 0, 0, 0], ["Ac", "6c", 0, 0, 0.2552], ["Ta", "3b", 0, 0, 0.5], ["S", "18f", 0.0278, 0.4243, 0.2527]], "relaxed_in": "r²SCAN+rVV10", "starting_structure": "a calculated one from the Alexandria database"}, "ground_state": {"method": "r²SCAN+rVV10", "program": "dft", "energy_above_hull_meV_per_atom": 47, "magnetic_order": "none"}, "notes_on_the_results": {"notes": ["The remaining notes are on the crystal's structure and ground state.", "The crystal's relaxation began in space group R3 with 10 atoms in the primitive cell, and ended within 0.03 Å of the higher symmetry of space group R-3."]}, "run_times": {"this_property": ["r²SCAN+rVV10 single point with band energies (10 atoms, 50 k-points, bands at 40 k-points): 25 s on 4 vCPUs (Intel Xeon).", "r²SCAN+rVV10 single point with band energies, 5 runs (10 atoms, 50 k-points): from 12 s (bands at 288 k-points) to 38 s (bands at 320 k-points) on 16 vCPUs, summing to 2.0 min.", "BoltzTraP2, band interpolation and Boltzmann transport (10 atoms, 4 bands, 642 irreducible k-points): 30 s on 4 vCPUs (AMD EPYC).", "Together these used 36 vCPU-minutes."]}}